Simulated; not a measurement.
{"formula": "Ti2MnCo3", "space_group": "Cmmm", "property": "orbital make-up of the electronic states", "method": {"name": "r²SCAN, with Löwdin's projections of the states", "program": "our DFT code", "known_error": "In our tests on 61 crystals, our DFT code and VASP agreed within 0.05 eV on a centre and 1 point on a share nine times in ten, but another choice of orbitals often changes a share by 10 to 60% of itself, and typically moves a centre by 0.1 eV, or by 0.3 for an early metal's d and 0.7 for a metal's p."}, "notes": ["Our DFT code projects the states on free atoms' orbitals, made orthogonal by Löwdin's method, and our own script averages over energy, so counts and shares are approximate.", "A shell's centre is the mean energy of the middle 80% of its filled states, over all its element's atoms, and its marks are the means around their 10% and 90% points. Its count includes its share of the bonds, so a formally empty shell has one too.", "Energies are from the Fermi level, and states are counted down to −12 eV, or −17 for Ti 3d. A shell may have gaps between its marks, so its centre is a mean and needn't be a level. Weight in a distant band can pull a mark far out, and the centre too.", "Densities of states are of both spins, and are converged to about 5%, except beside narrow peaks and in dips. Those at the Fermi level are averaged over about 0.1 eV, so beside a steep edge they take in its tail.", "The rest of the states lies in shells that aren't named, such as most elements' outer s, or in no orbital, as between the atoms. Most metals' empty p shells aren't projected on, so their neighbours' counts and shares take in part of that weight.", "The remaining notes are on the crystal's structure and ground state.", "r²SCAN puts the magnetic metals Cr, Fe and Co too low in energy beside many of their compounds, so one that has been made can seem unstable, most of all where that element is among its competing phases.", "r²SCAN can give a metal moments that are too large, or that the real one lacks, and can choose the wrong order."], "structure": {"cell": {"a": 4.137, "b": 12.427, "c": 2.987}, "sites": [["Ti", "4i", 0, 0.3368, 0], ["Mn", "2a", 0, 0, 0], ["Co", "2c", 0.5, 0, 0.5], ["Co", "4j", 0, 0.1685, 0.5]], "relaxed_in": "r²SCAN", "starting_structure": "a calculated one from the Alexandria database"}, "values": {"filled_shells": {"Ti 3d": {"electrons_per_atom": 3.0, "centre_eV": -2.45, "lower_mark_eV": -4.3, "upper_mark_eV": -0.8}, "Mn 3d": {"electrons_per_atom": 5.7, "centre_eV": -2.63, "lower_mark_eV": -4.4, "upper_mark_eV": -1.2}, "Co 3d": {"electrons_per_atom": 7.8, "centre_eV": -2.43, "lower_mark_eV": -4.0, "upper_mark_eV": -1.2}}, "states_at_the_fermi_level_per_eV_per_atom": 0.31, "mean_states_per_eV_per_atom_in_ranges_from_the_fermi_level": {"−1.5 to 0 eV": 0.87, "−0.3 to 0 eV": 0.32, "0 to 0.3 eV": 0.31, "0 to 1.5 eV": 1.0}, "shares_at_the_fermi_level_percent": {"Ti 3d": 43, "Co 3d": 19, "Mn 3d": 8, "the rest": 30}, "states_at_the_fermi_level_per_eV_per_atom_of_its_element": {"Ti 3d": 0.4, "Mn 3d": 0.14, "Co 3d": 0.12}}, "ground_state": {"method": "r²SCAN", "program": "our DFT code", "energy_above_hull_meV_per_atom": 6, "magnetic_order": "ferromagnetic"}, "notes_on_the_results": {"notes": ["Within 1.5 eV of the Fermi level the density of states, per eV and atom and averaged over about 0.1 eV, is highest (2.52) at +1.40 eV. Within 1.5 eV of the Fermi level it is lowest (0.30) at +0.10 eV.", "The remaining notes are on the crystal's structure and ground state.", "The crystal lies 6 meV per atom above another structure of this formula, one built by analogy with a form of Ti₂Co₃Ga, in space group P-3m1."]}, "run_times": {"this_property": ["Our DFT code, r²SCAN single point with density of states (6 atoms, 972 k-points, 6,358-point k-mesh for the density of states, spin-polarised): 55 s on 16 vCPUs (AMD EPYC)."]}}